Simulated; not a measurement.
{"formula": "HoCrO4", "space_group": "I4_122", "property": "vacancy", "of": {"defect": "Ho vacancy", "charge": 0}, "method": {"name": "r²SCAN+U (U = 1 eV on Cr) supercell, relaxed in a fixed cell", "program": "our DFT code", "known_error": ""}, "notes": ["Only the neutral defect was calculated, though in a crystal with a gap a charged one may cost less.", "The remaining notes are on the crystal's structure and ground state.", "Ho is calculated as trivalent, with its 4f electrons held in the core, so their moment and levels are left out. Its PAW file is pslibrary's, regenerated with an added f projector that was set by agreement with VASP.", "r²SCAN+U can choose the wrong magnetic order, or give one to a crystal that really has none.", "With a U, an order of the d orbitals can distort a crystal far more than it really does."], "structure": {"cell": {"a": 7.074, "c": 6.211}, "sites": [["Ho", "4a", 0, 0, 0], ["Cr", "4b", 0, 0, 0.5], ["O", "16g", 0.0049, 0.6835, 0.925]], "relaxed_in": "r²SCAN+U (U = 1 eV on Cr)", "starting_structure": "a measured one from the Crystallography Open Database"}, "values": {"formation_energy_with_its_atom_put_in_its_element_eV": null, "element_as": null, "change_of_net_moment_without_4f_moments_muB": null}, "ground_state": {"method": "r²SCAN+U", "program": "our DFT code", "energy_above_hull_meV_per_atom": 0, "magnetic_order_without_4f_moments": "ferromagnetic"}, "notes_on_the_results": {"notes": ["Its energy isn't settled. It changes the moments of atoms over 5.0 Å away by up to 0.6 μB, so the supercell has left the crystal's magnetic state. It changes how the orbitals are filled over 5.0 Å away, so the supercell has left the crystal's state. In a supercell of 72 atoms that repeats every 10.0 Å, the calculation gave 9.97 eV for the vacancy, against hcp Ho (space group P6_3/mmc; taken without spin, though weak 5d moments would lower that metal by about 20 meV per atom in r²SCAN with 4f frozen). The cell's net moment changed by −3.00 μB. A lone vacancy's energy in this crystal may be very different, so nothing here counts as a value. A learned potential (PET-OMat) gave DFT its first guess. Four further starting structures for DFT had a new bond between two of the vacancy's anions, or one anion moved into the empty site. Those gave no clearly lower form.", "The remaining notes are on the crystal's structure and ground state.", "The crystal's structure is within 0.1 Å of space group I4_1/amd.", "The crystal's relaxation began in space group I4_1/amd with 12 atoms in the primitive cell, and didn't keep that symmetry.", "In our tests on oxides of tetravalent or pentavalent Cr, so narrow a gap in r²SCAN with a U was typically a quarter of HSE06's. So it may be several times too narrow, though the only one that we could set against measurement was too wide."]}, "run_times": {"this_property": ["The learned potential PET-OMat, relaxations of a supercell with a vacancy (71 atoms, 1 defect position): 85 s on 16 vCPUs (Intel Xeon).", "Our DFT code, r²SCAN+U relaxation in a fixed cell, 20 runs (16 k-points, spin-polarised): from 5.3 min (72 atoms, 7 steps) to 18 min (71 atoms, 21 steps) on 16 vCPUs, summing to 3.4 h.", "Our DFT code, r²SCAN+U single point, 2 runs (12 atoms, spin-polarised): 36 s (96 k-points) and 58 s (288 k-points) on 4 vCPUs (Intel Xeon).", "Our DFT code, r²SCAN+U single point, 3 runs (48 k-points, spin-polarised): from 4.3 min to 5.0 min (both of those: 71 atoms) on 16 vCPUs (AMD EPYC), summing to 14 min.", "Together these used 59 vCPU-hours.", "Its runs, timed or not, include those on the perfect crystal, but not any shared ones behind its element's energy."]}}